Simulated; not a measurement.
{"formula": "AgCu2PS4", "space_group": "Pmn2_1", "property": "point defect", "of": {"defect": "S vacancy", "site": ["S", "4b", 0.2204, 0.6624, 0.6334]}, "method": {"name": "r²SCAN supercell at one k-point, searched from several starting structures in PBEsol, corrected for its size, and set against HSE06's band edges", "program": "VASP 6.6.1, with our DFT code for the band edges and the permittivity, and pydefect 0.10.1 for the correction", "known_error": "Seven anion vacancies' levels were 0.6 eV from measured ones on average; formation energies were 0.5 eV off for Schottky and Frenkel pairs, nearly all in halides, and a like calculation of neutral oxygen vacancies was 0.8 eV off."}, "notes": ["The remaining notes are on the crystal's structure and ground state.", "r²SCAN puts Cu's and Ag's filled d levels too high, so such a compound's gap is typically 0.6 to 1.1 eV too narrow, and can close."], "caution": "Some of these results are doubtful; see the notes after them.", "structure": {"cell": {"a": 7.634, "b": 6.267, "c": 6.176}, "sites": [["Ag", "2a", 0, 0.1481, 0], ["Cu", "4b", 0.2486, 0.3189, 0.501], ["P", "2a", 0, 0.813, 0.5087], ["S", "2a", 0, 0.1344, 0.5936], ["S", "2a", 0, 0.7789, 0.1741], ["S", "4b", 0.2204, 0.6624, 0.6334]], "relaxed_in": "r²SCAN", "starting_structure": "a calculated one from the Materials Project"}, "values": {"host_band_gap_eV": 2.42, "stable_charges": [0], "further_charges_may_be_stable": true, "transition_levels": [], "formation_energy_with_fermi_level_at_valence_band_top_eV": {"0": 1.12}, "formation_energy_with_fermi_level_in_mid_gap_eV": 1.12, "growth_for_these_energies": {"favours_the_defect": "most", "chemical_potentials_from_elements_at_0_K_eV": {"S": -0.51}, "in_equilibrium_with": ["elemental Ag", "solid Cu₃PS₄ from the Materials Project", "solid Cu₂P₇ from the Materials Project"]}, "opposite_growth": {"chemical_potentials_from_elements_at_0_K_eV": {"S": 0.0}, "in_equilibrium_with": ["elemental S"], "adds_to_formation_energy_eV": 0.51}}, "ground_state": {"method": "r²SCAN", "program": "our DFT code", "energy_above_hull_meV_per_atom": 0, "magnetic_order": "none"}, "notes_on_the_results": {"notes": ["Charges from +2 to 0 were calculated, in a supercell of 64 atoms whose images lie 11.6 Å apart. There, at one mean-value k-point, away from Γ, VASP relaxed eight defect structures with PBEsol, and then, with r²SCAN, the best at each charge that the defect held. A relaxation stops, often at its first step in the second functional, once it is predicted to gain under 4 meV more in the first or 8 meV in the second, and that gain is counted. One that runs out of steps may have up to 50 meV left. The size correction (after Kumagai and Oba) uses a static permittivity of 9.3 to 9.8 by axis. Of three sites it is on the one that is lowest at a charge of +2, by 0.11 and 0.29 eV in PBEsol. Its other charges were started only there, and on another site its levels may differ.", "Aligned by the mean electrostatic potential, HSE06's valence-band top lies 0.68 eV below r²SCAN's, and its conduction-band bottom 0.20 eV above r²SCAN's, whose gap is 1.53 eV with the supercell's settings. Unless it is said below, a deep level stays put while those edges move, so its depth changes by that edge's shift.", "The defect seems to be neutral at every Fermi level, with no level in the gap.", "At a charge of 0, its nearest P (at first 2.08 Å away) moves about 0.3 Å inwards, and its 2 nearest Cu (at first 2.29 to 2.31 Å away) move about 0.65 Å outwards.", "No run was made at a negative charge, since the search stops where PBEsol shows no level of the defect's own for more electrons, so such a state isn't ruled out.", "A separate search, for the crystal's doping limits, found this defect lower, with a formation energy at the valence-band top of 3.16 eV at a charge of −1 and 5.00 eV at −2, though perhaps on another site. So a stable charge or a level may be missing or wrong here.", "HSE06 often makes so wide a gap too narrow, by a few tenths of an eV or, in the widest, by over 2 eV, so levels may lie further from one edge or both than is given, and one just inside the true gap may be missed. The edges' error also passes into the formation energies of charged states, and of those with a shallow or localised carrier."]}, "run_times": {"this_property": ["Our DFT code, r²SCAN single point (16 atoms, 36 k-points): 14 s on 4 vCPUs (AMD EPYC).", "Our DFT code, HSE06 single point with band energies (16 atoms, 36 k-points, bands at 4 k-points): 96 s on 16 vCPUs (AMD EPYC).", "Our DFT code, r²SCAN single point with band energies (16 atoms, 64 k-points, bands at 4 k-points): 18 s on 4 vCPUs (AMD EPYC).", "Our DFT code, r²SCAN DFPT Γ-point phonons, permittivity and Born charges with their ground state (16 atoms, 54 k-points, 54-point k-mesh for the density and further k-points of its own for the field's response): 81 s on 16 vCPUs (AMD EPYC).", "pydefect, finite-size charge corrections, 5 runs: 2 to 4 s each on 4 vCPUs, summing to 14 s.", "Its runs, timed or not, include those on the perfect crystal, and any on an element, but not those behind its hull of competing phases."]}}